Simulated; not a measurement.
{"formula": "Ca2ZnAs2", "space_group": "Cmc2_1", "property": "dielectric response", "method": {"name": "r²SCAN perturbation theory, at 0 K", "program": "our DFT code", "known_error": "In our tests against measurements, in r²SCAN, electronic permittivities of main-group and closed-shell compounds were typically 4% too high (65 crystals), and static ones under 20 were 4% off (85, mostly measured at room temperature)."}, "notes": ["In our tests on crystals that have gaps under 1.5 eV and no Pb or Bi, the electronic permittivity was up to 40% off.", "The indices and the reflectance, at normal incidence, hold well below the gap and above the vibrations, and the polarisability is by Clausius and Mossotti's relation. A single permittivity is a mean over directions, and the single index and the reflectance follow from the mean electronic permittivity. The principal indices are listed lowest first, and the birefringence is their spread.", "Tensors have x along a and y in the plane of a and b, and a Born tensor is that of the atom at its site's listed position, with a row for each direction of the field. An element's sites are numbered in the structure's order.", "The listed frequencies are harmonic, at Γ and transverse, with each degenerate set given once. Stability away from Γ wasn't calculated.", "The static permittivity is for a cell that keeps its shape, so it leaves out any part from a piezoelectric strain.", "The remaining notes are on the crystal's structure and ground state.", "The gap in r²SCAN is typically 20 to 30% too narrow, by our tests."], "caution": "Some of these results are doubtful; see the notes after them.", "values": {"static_permittivity": 16.5, "electronic_permittivity": 9.19, "ionic_permittivity": 7.31, "refractive_index": 3.03, "principal_refractive_indices": [3.019, 3.019, 3.056], "birefringence": 0.037, "reflectance_below_the_gap": 0.254, "electronic_polarisability_Å3_per_formula_unit": 20.7, "static_permittivity_tensor": [[15.4, 0, 0], [0, 17.4, 0], [0, 0, 16.7]], "electronic_permittivity_tensor": [[9.34, 0, 0], [0, 9.11, 0], [0, 0, 9.11]], "born_charges_e": [{"site": "Ca1", "mean": 1.99, "tensor": [[2.25, 0, 0], [0, 1.37, -0.17], [0, -0.13, 2.36]]}, {"site": "Ca2", "mean": 2.46, "tensor": [[2.29, 0, 0], [0, 3.22, -0.5], [0, -0.58, 1.86]]}, {"site": "Zn", "mean": 1.68, "tensor": [[1.93, 0, 0], [0, 1.44, -0.12], [0, 0.26, 1.68]]}, {"site": "As1", "mean": -3.07, "tensor": [[-3.38, 0, 0], [0, -3.17, -0.26], [0, -0.01, -2.65]]}, {"site": "As2", "mean": -3.06, "tensor": [[-3.08, 0, 0], [0, -2.86, 0.5], [0, 0.21, -3.25]]}], "infrared_active_frequencies_cm-1": [85, 90, 99, 116, 118, 120, 130, 137, 140, 157, 162, 176, 177, 182, 192, 200, 200, 204, 216, 225, 227, 260], "permittivity_that_each_adds": [0.3, 0.24, 0.06, 0.0, 0.0, 0.03, 0.33, 0.0, 0.03, 0.0, 1.03, 1.21, 0.23, 0.88, 0.08, 0.48, 0.38, 1.94, 0.01, 0.0, 0.06, 0.02], "other_optical_frequencies_cm-1": [92, 127, 160, 177, 211], "highest_polar_longitudinal_frequency_cm-1": 263}, "structure": {"cell": {"a": 4.188, "b": 15.888, "c": 7.13}, "sites": [["Ca", "4a", 0, 0.0303, 0], ["Ca", "4a", 0, 0.2037, 0.3334], ["Zn", "4a", 0, 0.4063, 0.1542], ["As", "4a", 0, 0.1706, 0.7426], ["As", "4a", 0, 0.4361, 0.7914]], "relaxed_in": "r²SCAN", "starting_structure": "a calculated one, made by putting other elements into a structure from the Materials Project or the Crystallography Open Database and relaxing it with the learned potential PET-OMat"}, "ground_state": {"method": "r²SCAN", "program": "our DFT code", "energy_above_hull_meV_per_atom": 0, "magnetic_order": "none"}, "notes_on_the_results": {"notes": ["The k-mesh may be coarse for the vibrations. It wasn't refined further, since a small error in their forces would change the static permittivity by under 4%.", "The least direct gap is only 1.33 eV in r²SCAN, whose gaps are usually too narrow, so the electronic permittivity and the figures that grow with it may be too large. In our tests r²SCAN's ε∞ was 7% above measurement in GaAs, but 29% in Cu₂O, whose band edge has d states.", "Of the 7.31 that the ions add to the mean permittivity, 1.94 comes from the vibration at 204 cm⁻¹ (kinetic energy 49% As, 36% Ca and 15% Zn), 1.21 from that at 176 cm⁻¹ (43% As, 37% Ca and 20% Zn) and 1.03 from that at 162 cm⁻¹ (55% As and 45% Ca). The lowest vibration that adds 0.1 or more is at 85 cm⁻¹ (53% Zn and 38% As), and adds 0.30. The polar vibrations' mean frequency, weighted by what each adds and taken over inverse squares, is 160 cm⁻¹.", "The lowest optical vibration's kinetic energy is 53% Zn and 38% As, and the highest one's 92% Ca.", "The remaining notes are on the crystal's structure and ground state.", "Only estimates put some other structures of this formula higher, so one may still be lower. They rest partly on a stored DFT result in ABINIT's r²SCAN, shifted by a fit to the scale of our DFT code's r²SCAN, and partly on a structure that a learned potential relaxed, and DFT didn't."]}, "run_times": {"this_property": ["Our DFT code, r²SCAN DFPT Γ-point phonons, permittivity and Born charges with their ground state (10 atoms, 135 k-points, 450-point k-mesh for the density and further k-points of its own for the field's response): 2.3 min on 16 vCPUs (AMD EPYC)."]}}